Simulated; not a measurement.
{"formula": "Tl3LaY2S6", "space_group": "C2/m", "property": "spin–orbit splittings at the band edges", "method": {"name": "r²SCAN with spin–orbit coupling", "program": "dft", "known_error": "In our tests on 11 semiconductors with no atom heavier than tellurium, r²SCAN's split-off energies were typically 5% under the measured ones (in Carrier and Wei, arXiv:cond-mat/0403409), while its gaps are usually too narrow, and its spin splittings have had only one test against measurement (Sakano et al., arXiv:1205.3005)."}, "notes": ["The bands, and so the gap, were made self-consistent with spin–orbit coupling, with no atom moved.", "The crystal has an inversion, which with time reversal keeps every level twofold, so no band's spins are split.", "Coordinates of k are in the reciprocal axes of the conventional cell.", "The remaining notes are on the crystal's structure and ground state.", "The gap in r²SCAN+rVV10 is typically 20 to 30% too narrow, by our tests.", "With spin–orbit coupling a gap in r²SCAN+rVV10 is usually too narrow, so it needn't be nearer the real one than the gap without."], "values": {"r²SCAN_gap_without_the_coupling_eV": 1.98, "r²SCAN_gap_with_the_coupling_eV": 1.86, "valence_top_at": "zone-boundary point k = (0, 0, 0.5)", "conduction_bottom_at": "zone-boundary point k = (0, 1, 0)", "valence_spin_splitting_meV": 0, "valence_spin_splitting_coefficient_α_eV_Å": 0, "conduction_spin_splitting_meV": 0, "conduction_spin_splitting_coefficient_α_eV_Å": 0}, "structure": {"cell": {"a": 7.073, "b": 12.24, "c": 7.788, "beta": 107.58}, "sites": [["Tl", "2a", 0, 0, 0], ["Tl", "4g", 0, 0.3352, 0], ["La", "2d", 0, 0.5, 0.5], ["Y", "4h", 0, 0.1666, 0.5], ["S", "4i", 0.2205, 0, 0.7006], ["S", "8j", 0.2413, 0.3266, 0.7039]], "relaxed_in": "r²SCAN+rVV10", "starting_structure": "a calculated one from the Alexandria database"}, "ground_state": {"method": "r²SCAN+rVV10", "program": "dft", "energy_above_hull_meV_per_atom": 10, "magnetic_order": "none"}, "notes_on_the_results": {"notes": ["Without the coupling, neither edge is a threefold level that lies clear of the other bands, so no split-off energy is given."]}, "run_times": {"this_property": ["r²SCAN single point, 2 runs (12 atoms): 7 s (30 k-points) and 17 s (135 k-points) on 4 vCPUs (Intel Xeon).", "r²SCAN single point with band energies (12 atoms, 30 k-points, bands at 77 k-points): 11 s on 16 vCPUs (Intel Xeon).", "r²SCAN single point with band energies (12 atoms, 30 k-points, bands at 30 k-points): 14 s on 4 vCPUs (Intel Xeon).", "r²SCAN+SOC single point with band energies (12 atoms, 30 k-points, with a search for the band edges over many further k-points): 19 s on 16 vCPUs (Intel Xeon).", "Together these used 11 vCPU-minutes."]}}